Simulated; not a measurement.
{"property": "binding energies and charge levels of a defect pair", "host": "zinc-blende InP", "formula": "InP", "space_group": "F-43m", "defect": "S on a site of P next to Si on a site of In", "symbol": "S_P–Si_In", "method": "The defects' values and the gaps are calculated by DFT, and not measured. The main ones are the hybrid HSE06's, with r²SCAN's beside them where those were obtained. The program is the DFT code, a plane-wave PAW code, at 420 eV, with one mean-value k-point in each supercell. In every functional the cell is held at r²SCAN's lattice, and the host's sites and the distances between them are r²SCAN's. At each charge r²SCAN relaxed many starts in the small cell (sites, bonds made or broken, spins and random moves), and the best of those in the main cell. HSE06 then relaxed the best few at the charges that might be stable, with further starts where a carrier might settle on one atom. In the main cell the lowest states' energies add r²SCAN's change from that k-point to a 2×2×2 mesh. Charged cells have Kumagai and Oba's correction (Phys. Rev. B 89, 195205), by our own code, with the static permittivity. Band edges are the perfect crystal's in the same functional, a hybrid's from a coarse mesh plus r²SCAN's change to a fine one, and they aren't shifted to the measured gap. As a check of the size, r²SCAN's lowest structures were relaxed again in the large cell. There is no spin–orbit coupling, dispersion term or vibrational energy. Each run's spin is collinear and fixed. Open shells with no net spin were tried only on dangling bonds in a covalent crystal, or where some moments had turned over by themselves. Holes on separate anions were mostly tried only with parallel spins, so their net spin is undecided.", "known_error": "Against 60 measured levels of pairs, most of them in Si and none a deep one in an oxide, this method's HSE06 missed by 0.09 eV on average and by at most 0.42, so close levels or spins may be in the wrong order, and 14 of the 60 came out metastable or at or beyond a band's edge. Against 18 measured binding energies HSE06 missed by 0.21 eV on average and by at most 0.74, nearly always binding too strongly. Other functionals' values weren't checked against measurements. Levels in wide-gap oxides and nitrides are probably less sure, since they move with the share of exact exchange. The large cell moved about 95% of r²SCAN's levels and bindings by 0.09 eV or less, though it tends to move a layered host's further. Searching 61 defects again, with three times the random moves, found a lower state in HSE06 for 5 of them, by 0.2 to 0.5 eV, and at 7 of 183 stable charges.", "definitions": "The two parts are nearest neighbours of their kinds of site, and an interstitial lies beside its partner or on an atom beside it. A binding energy is the separate parts' energy less the pair's, so it's positive where they attract. At a fixed charge the parts share it in the cheapest way that their counted states allow, which may leave a hole (h⁺) or an electron (e⁻) to the crystal. At a given Fermi level each has its own stable charge, and electrons come and go at that level. A neutral defect is the lowest of its neutral state and its charged ones with their carriers given to the crystal, at the band's edge or self-trapped. Each charge has the lowest sites, shape and spin that were found for it, so a level may join states on unlike sites. Levels are thermodynamic. Stable charges, structures and unlabelled values are HSE06's. A level at or just beyond an edge is of a localised state, and may lie inside the real gap, above all where HSE06's is too narrow. Another functional's values are for the same charges, from its own valence band, and may lie outside its own gap. They're left out where no such state was obtained in it, or its lowest isn't counted. A state isn't counted if a carrier has over 30% of its weight spread on the far half of the atoms, so shallow, hydrogen-like levels are missing, and such a donor or acceptor shows as charged across the gap. Nor is one in which the host breaks down at an extreme charge, by joining its anions with more holes than the parts bring or by further atoms leaving their sites, though most that have a milder charge's shape do count, as do most pairs with v_O at +2. Such states weren't searched in full. A state's energy is its cell's less the perfect cell's, with its electrons exchanged at the valence band's top and no reservoir for its atoms. Its nearest atoms are in Å from its middle. An atom's moment is the spin in its share of the cell, which can be a neighbour's dangling bond's. A small v is a vacancy.", "notes_with_values_in_HSE06_unless_they_name_another_method": [], "band_gap_eV": {"HSE06": 1.35, "r2SCAN": 1.03}, "binding_energies": {"at_fixed_charge": [{"reaction": "S_P(+1) + Si_In(+1) → S_P–Si_In(+2)", "binding_eV": {"HSE06": -0.62, "r2SCAN": -0.62, "r2SCAN_in_the_large_cell": -0.63}}, {"reaction": "S_P(+1) + Si_In(+1) + e⁻ → S_P–Si_In(+1)", "binding_eV": {"HSE06": -0.6}}], "by_fermi_level_in_HSE06": [{"fermi_level": "the valence band's top", "reaction": "S_P(+1) + Si_In(+1) → S_P–Si_In(+2)", "binding_eV": {"HSE06": -0.62}}, {"fermi_level": "mid-gap", "reaction": "S_P(+1) + Si_In(+1) → S_P–Si_In(+2)", "binding_eV": {"HSE06": -0.62}}, {"fermi_level": "the conduction band's bottom", "reaction": "S_P(+1) + Si_In(+1) + e⁻ → S_P–Si_In(+1)", "binding_eV": {"HSE06": -0.6}}], "between_neutral_defects_in_HSE06": {"binding_eV": {"HSE06": -0.6}, "with_their_carriers_in_the_crystal": ["S_P(+1)", "Si_In(+1)"]}, "further_apart_in_r2SCAN": {"charge": 2, "about": "Some pairings beyond nearest neighbours, on the nearest pair's kinds of site, each relaxed once at its spin, with no search. A negative energy means that it's bound more strongly.", "pairings": [{"sites_apart_Å": 4.9, "energy_above_the_nearest_pair_eV": {"r2SCAN": -0.42}}]}}, "stable_charges_in_HSE06": [2, 1], "charge_transition_levels": [{"transition": "(+2/+1)", "above_valence_band_eV": {"HSE06": 1.33, "r2SCAN": 1.04, "r2SCAN_in_the_large_cell": 1.04}, "below_conduction_band_in_HSE06_eV": 0.02}], "levels_at_or_just_beyond_an_edge_in_HSE06": [{"transition": "(+1/0)", "above_valence_band_eV": {"HSE06": 1.35, "r2SCAN": 1.14, "r2SCAN_in_the_large_cell": 1.14}, "below_conduction_band_in_HSE06_eV": 0.0}], "parts_alone": {"S_P": {"stable_charges_in_HSE06": [1], "charge_transition_levels": []}, "Si_In": {"stable_charges_in_HSE06": [1], "charge_transition_levels": []}}, "states": [{"method": "HSE06, with r²SCAN's change to the finer mesh in its energy", "charge": 2, "stable_for_fermi_levels_eV": [0.0, 1.33], "net_spin_μB": 0, "structure": "One S lies 0.34 Å from a 4-fold site of P, with 1 Si at 2.28 Å and 3 In at 2.80 to 2.81 Å. One Si lies on a 4-fold site of In, with 1 S at 2.28 Å and 3 P at 2.30 Å. Those two atoms are 2.28 Å apart.", "energy_eV": {"HSE06": 4817.959}, "of_which_Kumagai_Oba_correction_eV": 0.288, "nearest_atoms": ["S -0.66 0.66 -0.66", "Si 0.66 -0.66 0.66", "P -0.71 -1.96 1.96", "P 1.96 -1.96 -0.71", "P 1.96 0.71 1.96", "In -2.38 -0.73 -2.38", "In 0.74 2.38 -2.38", "In -2.38 2.38 0.74"]}, {"method": "HSE06, with r²SCAN's change to the finer mesh in its energy", "charge": 1, "stable_for_fermi_levels_eV": [1.33, 1.35], "net_spin_μB": 1, "structure": "One Si lies on a 4-fold site of In, with 3 P at 2.29 Å and 1 S at 2.93 Å. One S lies on a 4-fold site of P, with 3 In at 2.57 Å and 1 Si at 2.93 Å. Those two atoms are 2.93 Å apart. Its largest moments, in μB, are 0.46 on Si and 0.13 on S.", "energy_eV": {"HSE06": 4819.288}, "of_which_Kumagai_Oba_correction_eV": 0.058, "nearest_atoms": ["Si 0.85 0.84 -0.85", "S -0.85 -0.84 0.85", "P 2.13 -0.57 -2.13", "P 2.12 2.12 0.57", "P -0.57 2.12 -2.12", "In -2.31 0.69 2.30", "In -2.31 -2.30 -0.69", "In 0.69 -2.30 2.30"], "next_state_found": {"method": "HSE06, with r²SCAN's change to the finer mesh in its energy", "higher_by_eV": {"HSE06": 0.2}, "net_spin_μB": 1, "structure": "One S lies on a 4-fold site of P, with 3 In at 2.56 Å. One Si lies 0.95 Å from a 4-fold site of In, with 3 P at 2.26 Å. Those two atoms are 3.52 Å apart. Its largest moments, in μB, are 0.51 on Si."}}, {"method": "HSE06, with r²SCAN's change to the finer mesh in its energy", "charge": 0, "stable_for_fermi_levels_eV": null, "net_spin_μB": 0, "structure": "One Si lies between the sites, with 3 P at 2.33 to 2.34 Å. One S lies on a 4-fold site of P, with 3 In at 2.55 Å. A 4-fold site of In is empty, 1.38 Å from the Si and 2.62 Å from the S. Those two atoms are 3.99 Å apart.", "energy_eV": {"HSE06": 4820.639}, "of_which_Kumagai_Oba_correction_eV": 0}], "search": {"charges_tried": [-2, -1, 0, 1, 2, 3, 4], "r2SCAN_relaxations_in_the_small_cell": 359, "r2SCAN_relaxations_in_the_main_cell": 37, "HSE06_relaxations": 8}, "host_crystal": {"lattice": "relaxed in r²SCAN", "primitive_cell_Å": ["2.9536 -2.9536 0.0000", "-2.9536 0.0000 -2.9536", "2.9536 2.9536 0.0000"], "atoms_Å": ["In 0.0000 0.0000 0.0000", "P 1.4768 -1.4768 -1.4768"], "static_permittivity_in_r2SCAN_xx_yy_zz": [12.7, 12.7, 12.7], "supercells": {"small": {"atoms": 64, "nearest_image_Å": 11.8}, "main": {"atoms": 216, "nearest_image_Å": 17.7, "matrix": [[-3, -6, -3], [-3, 0, 3], [-3, 0, -3]], "k_point": [0.23, -0.23, -0.25]}, "large": {"atoms": 512, "nearest_image_Å": 23.6}}}, "run_times": ["search of many r²SCAN relaxations, four at a time, in the small cell, 11 runs (64 atoms): 807 to 1,854 s each on 16 vCPUs (AMD EPYC).", "r²SCAN relaxation, in the main cell, 39 runs: 4 to 18 s each on one H100.", "HSE06 band edges, in the primitive cell (2 atoms): 10 s on 32 vCPUs (AMD EPYC).", "r²SCAN band edges, in the primitive cell, 2 runs (2 atoms): 5 to 24 s each on 32 vCPUs (AMD EPYC).", "HSE06 relaxation, in the main cell, 9 runs: 12 to 32 s each on one H100.", "r²SCAN single point, in the main cell on 2×2×2 k-points, 19 runs: 8 to 16 s each on one H100.", "r²SCAN single point, in the main cell, 5 runs: 4 to 6 s each on one H100.", "r²SCAN relaxation, in the large cell, 4 runs: 12 to 31 s each on one H100."]}